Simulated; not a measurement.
{"property": "migration barrier of a dopant or an impurity", "host": "Ag", "host_structure": "fcc", "guest": "O", "defect": "interstitial O", "definition": "The highest point of the lowest path that was found on which the guest can travel without end in at least one direction, counted from the defect's lowest form (a form is a relaxed local minimum). As for diffusion in equilibrium, the path needn't pass through that form, though a guest that starts there has to get out of it first. The guest may take a host atom's site while that atom stays beside it (within 3.3 Å for the lowest form, unless the path has a lower one, and about 4.7 Å on the way). It leaves out the energy to form the defect, and any trapping at others.", "method": "Plane-wave PAW DFT in our DFT code, on the host's r²SCAN lattice, with the supercell fixed and all atoms free. Forms were relaxed from many starts and joined by climbing-image elastic bands, in r²SCAN at 420 eV, in 108 sites with 2×2×2 k-points. In all it took 10 relaxations and 8 bands in r²SCAN. r²SCAN's barrier is from single points on the deciding structures, at 520 eV with 4×4×4 k-points. It has no spin polarisation. There is no zero-point, thermal, spin–orbit or added dispersion term.", "known_errors": "r²SCAN missed 13 measured barriers of H, C, N and O in elemental metals by 0.18 eV on average (at worst 0.60 too high). No compound was checked. The search can miss a lower form or path. A second one, with other random starts and twice the effort, moved 3 of 97 barriers by over 0.1 eV. VASP, on the same structures, came within 0.02 eV of 18 r²SCAN barriers of closed-shell defects in hosts with a gap, on average, and 0.11 at worst.", "migration_barrier_eV": {"r2SCAN": 0.51}, "r2SCAN_barrier_is_for_travel": "in all three dimensions", "directions": {"about": "These are r²SCAN's as relaxed, and those by extent count from form A. Directions and planes are in the conventional cell, and stand for their equivalents, which together may span more dimensions than one path does. All but the lowest had a lighter search, and so are upper bounds.", "r2SCAN_barriers_by_extent_of_travel_eV": {"in all three dimensions": 0.48}}, "path": {"about": "Structures and energies here are r²SCAN's as relaxed, before the final single points, and energies count from form A. A letter stands for all of a form's copies by symmetry, and a hop may be taken either way. Up to five of the lowest forms are listed, with those on the path. Other atoms than those named may lie well off their sites.", "forms": {"A": {"r2SCAN_energy_eV": 0.0, "is": "O between the sites. Nearest to the guest are 6 Ag at 2.25 Å."}, "B": {"r2SCAN_energy_eV": 0.42, "is": "O between the sites. Nearest to the guest are 4 Ag at 2.11 to 2.12 Å."}}, "hops": [{"hop": 1, "between": ["A", "B"], "largest_moves": "O by 1.7 Å", "r2SCAN_energies_along_it_eV": [0.0, 0.1, 0.35, 0.48, 0.45, 0.42], "is_the_highest": true}], "a_sequence_of_hops_that_repeats": [1, 1], "at_the_highest_saddle": "Nearest to the guest are 3 Ag at 2.10 Å and 1 Ag at 2.34 Å."}, "r2SCAN_as_relaxed_by_sites_in_the_supercell_eV": {"108": 0.48}, "structures": {"about": "The cells are the host's r²SCAN ones. The atoms are those within 4.5 Å of the guest, in Å from it, as r²SCAN relaxed them. The saddle needn't lie beside the lowest form.", "space_group": "Fm-3m (225)", "conventional_cell_ang": [[4.104, 0.0, 0.0], [0.0, 4.104, 0.0], [0.0, 0.0, 4.104]], "supercell_ang": [[0.0, -12.311, 0.0], [-12.311, 0.0, 0.0], [0.0, 0.0, -12.311]], "lowest_form": ["O 0.00 0.00 0.00", "Ag -0.01 2.25 0.00", "Ag 2.25 -0.01 0.00", "Ag -0.01 -0.01 2.25", "Ag -0.01 -0.01 -2.25", "Ag -2.25 -0.01 0.00", "Ag -0.01 -2.25 0.00", "Ag 2.06 2.06 -2.06", "Ag 2.06 2.06 2.07", "Ag -2.07 2.05 -2.06", "Ag -2.07 2.06 2.07", "Ag 2.06 -2.07 -2.06", "Ag 2.06 -2.07 2.07", "Ag -2.07 -2.07 -2.06", "Ag -2.07 -2.07 2.07"], "highest_saddle": ["O 0.00 0.00 0.00", "Ag -0.87 1.71 0.87", "Ag -0.87 -0.87 -1.71", "Ag 1.71 -0.87 0.87", "Ag 1.35 1.35 -1.35", "Ag -2.75 -0.68 0.67", "Ag -0.67 -0.67 2.75", "Ag -0.67 -2.75 0.67", "Ag -2.76 1.38 -1.38", "Ag 1.38 1.38 2.77", "Ag 1.38 -2.77 -1.38", "Ag -0.71 3.44 -1.38", "Ag 1.38 3.44 0.71", "Ag -0.71 1.38 -3.45", "Ag 3.45 1.38 0.71", "Ag 1.38 -0.71 -3.45", "Ag 3.45 -0.71 -1.38", "Ag -2.80 1.37 2.80", "Ag -2.80 -2.80 -1.38", "Ag 1.38 -2.80 2.80"]}, "warnings_in_any_run_including_those_set_aside": {"cutoff_below_recommended": "The cutoff of 420 eV is below the recommended 500 eV.", "neb_end_point": "The last end point is at least 0.420 eV higher than another geometry on the same side of the energy maximum, so the barrier from this end point is underestimated."}, "run_times": ["a stretch of the search, which is many r²SCAN relaxations and elastic bands, in our DFT code (109 atoms): 6,296 s on 32 vCPUs (AMD EPYC).", "r²SCAN single point, at the higher cutoff and on the finer mesh, in our DFT code, 2 runs (109 atoms): 400 to 466 s each on 16 vCPUs (AMD EPYC)."]}